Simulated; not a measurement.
{"formula": "Zr2MoO4(PO4)2", "space_group": "Pbcn", "property": "refractive index and optical absorption", "method": {"name": "r²SCAN by independent particles, moved to HSE06's gap, without excitons, local fields, phonons or spin–orbit coupling", "program": "dft", "known_error": "In our tests on 54 crystals with direct gaps over 1.2 eV, it missed the refractive index measured below the gap by 3% on average, while Abbe numbers were about a quarter too high, and absorption near the edge was often only half the measured."}, "notes": ["The onsets share the error of HSE06's gap. In our tests on 35 oxides of early transition metals to which it gave over 4 eV, HSE06's gap was always wider than the measured one, mostly an edge of absorption, by 1.0 eV on average.", "The remaining notes are on the crystal's structure and ground state.", "In a wide-gap oxide of Ti, V, Nb, Ta, Mo or W, the gap in r²SCAN is typically 0 to 15% below the measured edge of absorption, by our tests."], "structure": {"cell": {"a": 12.383, "b": 9.231, "c": 9.392}, "sites": [["Zr", "8d", 0.1301, 0.2263, 0.0473], ["Mo", "4c", 0, 0.5377, 0.25], ["P", "8d", 0.1436, 0.1164, 0.3942], ["O", "8d", 0.0284, 0.1699, 0.4173], ["O", "8d", 0.0693, 0.3514, 0.8723], ["O", "8d", 0.0935, 0.4263, 0.1609], ["O", "8d", 0.1514, 0.0457, 0.9278], ["O", "8d", 0.1762, 0.141, 0.2382], ["O", "8d", 0.2202, 0.1992, 0.493]], "relaxed_in": "r²SCAN", "starting_structure": "a calculated one from the Materials Project"}, "values": {"refractive_index_at_long_wavelengths": 1.77, "electronic_permittivity": 3.12, "refractive_index_at_589_nm": 1.8, "refractive_index_at_589_nm_by_polarisation": {"along a": 1.79, "along b": 1.81, "along c": 1.8}, "birefringence_at_long_wavelengths": 0.013, "birefringence_at_589_nm": 0.016, "abbe_number": 32, "onset_of_direct_absorption_at_1_per_μm_eV": 4.82, "onset_above_band_gap_eV": 0.11, "onset_of_direct_absorption_at_10_per_μm_eV": 5.29, "direct_absorption_at_589_nm_per_μm": 0, "efficiency_of_an_ideal_solar_cell_0.5_μm_thick_by_direct_absorption_percent": 0.0}, "ground_state": {"method": "r²SCAN", "program": "dft", "energy_above_hull_meV_per_atom": 0, "magnetic_order": "none"}, "notes_on_the_results": {"notes": ["Every transition is moved up by 1.07 eV, which makes the least direct gap 4.72 eV, as in HSE06. That is also its band gap, to within 0.02 eV.", "The transition across r²SCAN's least direct gap, at Γ, is forbidden or nearly so: its Kane energy 2|p|²/m is under 0.01 eV. The first transition at that point whose mean Kane energy is 1 eV or more lies 1.11 eV higher.", "Some polarisation reaches 1 per μm at 4.82 eV, and at 5.07 eV all of them do, a spread of 0.26 eV. By axis, it is first reached at 5.07 eV along a, 4.82 eV along b and 5.05 eV along c.", "Up to 12 eV, the mean ε₂, smoothed, has peaks of 4.0 at 7.1 eV and 2.6 at 11.2 eV."]}, "run_times": {"this_property": ["HSE06 single point with band energies (68 atoms, 4 k-points, bands at 6 k-points): 88 s on 32 vCPUs (AMD EPYC).", "r²SCAN single point with independent-particle optics, 2 runs (68 atoms, 3×3×3 k-mesh): 69 s (1 k-point for the optics, 182 empty bands) and 19 min (279 empty bands) on 16 vCPUs (AMD EPYC).", "Together these used 6.1 vCPU-hours."]}}